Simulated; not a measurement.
{"formula": "BiMnO3", "space_group": "C2/c", "property": "refractive index and optical absorption", "method": {"name": "r²SCAN+U by independent particles, moved to HSE06's gap, without excitons, local fields, phonons or spin–orbit coupling", "program": "dft", "known_error": "We have no test on magnets, and in our tests on 54 other crystals with direct gaps over 1.2 eV, it missed the refractive index measured below the gap by 3% on average."}, "notes": ["HSE06 can hold up moments and open a false gap in a compound that is really a metal, as many with one d electron or a mixed valence are.", "The onsets share the error of HSE06's gap. In our tests on 44 magnetic insulators of 3d metals, HSE06 missed the measured gap, mostly an edge of absorption, by 0.7 eV on average, and was usually too wide.", "Coordinates of k are in the reciprocal axes of the conventional cell.", "The remaining notes are on the crystal's structure and ground state.", "In our tests on oxides, the gap in r²SCAN with a U missed measured ones by 0.5 eV on average, and was about as often too wide as too narrow.", "r²SCAN+U can choose the wrong magnetic order, or give one to a crystal that really has none."], "caution": "Some of these results are doubtful; see the notes after them.", "values": {"refractive_index_at_long_wavelengths": 2.67, "electronic_permittivity": 7.14, "refractive_index_at_589_nm": 2.98, "refractive_index_at_589_nm_by_polarisation": {"at 23° from c": 2.83, "along b": 2.99, "at 44° from a": 3.11}, "birefringence_at_long_wavelengths": 0.099, "birefringence_at_589_nm": 0.288, "abbe_number": null, "onset_of_direct_absorption_at_1_per_μm_eV": 1.71, "onset_above_band_gap_eV": 0.07, "onset_of_direct_absorption_at_10_per_μm_eV": 2.28, "direct_absorption_at_589_nm_per_μm": 7.9, "efficiency_of_an_ideal_solar_cell_0.5_μm_thick_by_direct_absorption_percent": 27.1}, "structure": {"cell": {"a": 9.583, "b": 5.634, "c": 9.891, "beta": 110.74}, "sites": [["Bi", "8f", 0.1366, 0.2161, 0.6261], ["Mn", "4c", 0.25, 0.25, 0], ["Mn", "4e", 0, 0.2133, 0.25], ["O", "8f", 0.0981, 0.1732, 0.0812], ["O", "8f", 0.147, 0.0453, 0.8358], ["O", "8f", 0.1465, 0.4325, 0.3684]], "relaxed_in": "r²SCAN+U (U = 1.7 eV on Mn)", "starting_structure": "a calculated one from the Materials Project"}, "ground_state": {"method": "r²SCAN+U", "program": "dft", "energy_above_hull_meV_per_atom": 23, "magnetic_order": "ferromagnetic"}, "notes_on_the_results": {"notes": ["Every transition is moved up by 1.35 eV, which makes the least direct gap 1.70 eV, as in HSE06. The band gap in HSE06 is 1.64 eV, and without phonons nothing is absorbed between the two.", "The transition across r²SCAN+U's least direct gap, at a point near k = (0, 0.35, 0), is weak: its Kane energy 2|p|²/m is 0.16 eV, as a mean over polarisations. No transition at that point up to 3.0 eV higher has a mean Kane energy of 1 eV.", "The polarisations' onsets lie close together: their spread, from where one reaches 1 per μm to where all do, is 0.07 eV.", "Up to 9 eV, the mean ε₂, smoothed, has peaks of 6.0 at 2.8 eV and 9.4 at 6.9 eV.", "Light of 589 nm lies above the direct gap, so the index there is the real part of a complex one, which we haven't tested and which can change fast with the wavelength. The mean index rises by 0.1383 from 656 to 486 nm, for an Abbe number of 14.3, which doesn't count, since the crystal absorbs at or near those wavelengths.", "Sunlight (AM1.5G) offers 24.5 mA/cm² above the band gap of 1.64 eV, of which a film 500 nm thick on a mirror, with no reflection at its front, absorbs 22.0 by direct transitions. With only the radiative loss of a perfect absorber with that gap, a film's efficiency would be 27.1%. That is as uncertain as the absorption near the edge.", "The shift exceeds the gap that it corrects, so the strength of the absorption near the edge is uncertain. Where that absorption is strong, the index is uncertain too, even at long wavelengths. In a magnet one shift for all transitions is crude, and those within an ion's own shell, which colour many such crystals, are missing. If p, d or f levels of Bi form a band edge, spin–orbit coupling mixes them, which can brighten a weak or forbidden transition, though not one that parity forbids.", "The remaining notes are on the crystal's structure and ground state.", "The crystal's relaxation began in space group Cc with 20 atoms in the primitive cell, and ended within 0.03 Å of the higher symmetry of space group C2/c."]}, "run_times": {"this_property": ["HSE06 single point with band energies (20 atoms, 30 k-points, bands at 10 k-points, spin-polarised): 2.5 min on 16 vCPUs (AMD EPYC).", "r²SCAN+U single point with independent-particle optics, 2 runs (20 atoms, 192 k-points, spin-polarised): 97 s (1 k-point for the optics, 44 empty bands) and 25 min (76 empty bands) on 16 vCPUs (AMD EPYC).", "Together these used 7.7 vCPU-hours."]}}